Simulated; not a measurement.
{"formula": "Pr3Sn", "space_group": "Pm-3m", "property": "Bader charges", "method": {"name": "r²SCAN, with Bader's analysis of the density", "program": "our DFT code", "known_error": "In our tests on ten compounds of lanthanides with 4f in the core, our DFT code's charge on the lanthanide was 0.03 to 0.08 e higher than VASP's, and no other element's differed by more."}, "notes": ["A Bader charge is not an oxidation state: in a salt it's usually smaller, and in an alloy it also counts how the atoms share the space.", "Our own script averages the atoms' charges, and gives any maximum of the density on a bond between two like atoms of a non-metal or metalloid to those atoms.", "Electrons between the atoms, as in an electride, count as an atom's unless the density has a maximum there.", "The values leave out spin–orbit coupling.", "The remaining notes are on the crystal's structure and ground state.", "Pr is calculated as trivalent, with its 4f electrons held in the core, so their moment and levels are left out. Its PAW file is pslibrary's, regenerated with an added f projector that was set by agreement with VASP.", "The ground state's values with spin–orbit coupling are our DFT code's without it, plus the changes that VASP finds in r²SCAN, since our DFT code can't add it with our PAW files that hold 4f electrons in the core."], "caution": "The crystal's structure or ground state is in some doubt; see the notes after the results.", "structure": {"cell": {"a": 4.991}, "sites": [["Pr", "3c", 0, 0.5, 0.5], ["Sn", "1a", 0, 0, 0]], "relaxed_in": "r²SCAN", "starting_structure": "a measured one from the Crystallography Open Database"}, "values": {"mean_charges_e": {"Pr": 0.62, "Sn": -1.85}, "mean_basin_volumes_Å3": {"Pr": 27.7, "Sn": 41.3}}, "ground_state": {"method": "r²SCAN", "program": "our DFT code", "energy_above_hull_meV_per_atom": 26, "magnetic_order_without_4f_moments": "none", "kind_of_order_is_decided_in_this_method": false}, "notes_on_the_results": {"notes": ["The remaining notes are on the crystal's structure and ground state.", "Learned potentials relaxed some other structures of this formula and put them higher, and DFT didn't calculate them, so one may still be lower.", "A rougher run with a net moment of 1 μB held in the primitive cell lay 6.5 meV per atom lower, so a state with moments probably lies lower."]}, "run_times": {"this_property": ["Our DFT code, r²SCAN single point with Bader charges (4 atoms, 13×13×13 k-mesh, spin-polarised): 1.9 min on 4 vCPUs (Intel Xeon)."]}}